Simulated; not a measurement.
{"conductor": "CuAl2 (θ phase)", "boundary": "(211) twin boundary", "disorientation_deg": 68, "guest": "Cl in place of Al", "series": ["The resistance that guests add to the (211) twin boundary of CuAl2 (θ phase)", "The resistance that Cl adds to conductors' grain boundaries"], "method": "Landauer transmission at zero bias between two semi-infinite perfect crystals, from plane-wave PAW DFT in our DFT code, in r²SCAN, PBEsol and LAK (the meta-GGA of Lebeda, Aschebrock and Kümmel), all on one structure. The junction's potential comes from a slab of 120 atoms, with about 15 Å or more of each crystal, k-points that span 38 Å or more, a Gaussian smearing of 0.1 eV and no search for lower electronic states. Each crystal's potential comes from a bulk run of its own. The plane waves fade out smoothly around 450 eV in r²SCAN, 390 eV in PBEsol and 570 eV in LAK. The conductance per area, G, is averaged over the electrons' energies at 300 K, with the atoms at rest, and is summed over 931 inequivalent k-points in r²SCAN, which the program refined. With G₁ and G₂ the perfect crystals' ballistic conductances, the specific resistance is 1/G − (1/G₁ + 1/G₂)/2, a formula that takes the arriving electrons' directions to be randomised. 1 fΩ m² is 10⁻¹⁵ Ω m². Those sizes and methods are of the cell with 2.71 guests per nm². The clean boundary has the same cutoffs, in its own repeat.", "structure_found_by": "The clean boundary is flat, ordered and at 0 K. 873 trials on interatomic potentials, ranked by the learned potential PET-MAD, proposed its forms, at the crystal's own composition. r²SCAN relaxed the best in a periodic bicrystal, whose boundaries are about 14 Å apart, and this is the lowest that ended soundly, or the simplest that ties with it. It was then set between two perfect crystals at r²SCAN's lattice, which were held at the offset of that bicrystal's grains, and r²SCAN relaxed the 19 Å between them again, in a slab with about 7 Å or more of each. At 1.36 guests per nm², a learned potential proposed the guest's sites, r²SCAN relaxed 6 of them, and the lowest sound one was taken. Each denser cell starts from that site in a smaller repeat, with no new search, so it needn't be the lowest form at its coverage, and whether it would form wasn't calculated. Every cell was relaxed as a bicrystal with guests at one of its two boundaries, whose grains could part and slide, and then between perfect crystals as the clean one was. The guests are an ordered array, and not a random one. The dilute guest had no moment over 0.1 μB, so no cell has spin.", "tests": "On 15 ordered grain boundaries in 11 conductors, 25 Å of each crystal in the slab changed the resistance by at most 0.5%. Relaxing a region about 10 Å thicker around each of those boundaries changed its resistance by at most 2%. As a second code, SIESTA with TBtrans repeated 200 of our smaller ordered boundaries in PBEsol, on the same structures and by the same formula. Of those, 95 had a guest, and 183 were drawn at random. It gave no result on 2 more. Our DFT code's whole resistance differed from SIESTA's by a median 1.3%, and by at most 20%. In seven null tests, in which the guest was the host's own atom in a shaken supercell, the resistance came within 1.5% of the clean boundary's, and our margin for a real change is twice that. Without the refined run, what the guests add in the main method moved by a median 0.2% of the clean boundary's resistance, and by at most 3%, in 51 cells of 19 cases. A null test at copper's coherent twin was then 3.6% off, so without that run the margin is 7% at a boundary that reflects under a tenth.", "lab_check": "We found no usable measurement of what a known amount of an impurity adds to a boundary's resistance. On elemental metals' clean boundaries this method missed its lab check, as in earlier studies, since real polycrystals resisted up to several times as much.", "doubts": ["Some of these results are doubtful; see the notes after them."], "the_dilute_site": {"about": "In r²SCAN, PBEsol and RPBE, on r²SCAN's structures, scaled to each method's lattice, at a fixed length and at 0 K. A negative energy favours the boundary over the guest's lowest such site in the bulk. In 20 tests, twice the area moved such an energy by about 0.04 eV on average (3 to 6% of the mean size), and by 0.2 eV at most. The lab check above isn't of these energies.", "sort": "in place of Al", "distance_from_the_boundary's_plane_A": 0.61, "segregation_energy_eV": {"r²SCAN": -0.69, "PBEsol": -0.79, "RPBE": -0.69}}, "by_coverage": [{"guests_per_nm2": 1.36, "guests'_spacing_along_their_rows_and_between_those_A": [8.4, 8.8], "doubts": ["Some of these results are doubtful; see the notes after them."], "results": {"r²SCAN": {"specific_resistance_fOhm_m2": 0.991, "conductance_per_fOhm_m2": 0.4899, "perfect_crystal's_ballistic_conductance_per_fOhm_m2": 0.952, "percent_of_channels_reflected": 48.5, "program's_estimate_of_the_k_sum's_error_in_the_conductance_percent": 0.7}, "PBEsol": {"specific_resistance_fOhm_m2": 0.929, "conductance_per_fOhm_m2": 0.5148, "perfect_crystal's_ballistic_conductance_per_fOhm_m2": 0.987, "percent_of_channels_reflected": 47.9, "program's_estimate_of_the_k_sum's_error_in_the_conductance_percent": 0.8}, "LAK": {"specific_resistance_fOhm_m2": 1.02, "conductance_per_fOhm_m2": 0.477, "perfect_crystal's_ballistic_conductance_per_fOhm_m2": 0.932, "percent_of_channels_reflected": 48.8, "program's_estimate_of_the_k_sum's_error_in_the_conductance_percent": 0.8}}, "clean_boundary's_specific_resistance_fOhm_m2": {"r²SCAN": 0.914, "PBEsol": 0.867, "LAK": 0.948}, "added_resistance_fOhm_m2": {"r²SCAN": 0.077, "PBEsol": 0.063, "LAK": 0.076}, "added_as_percent_of_the_clean": {"r²SCAN": 8, "PBEsol": 7, "LAK": 8}, "agreement": "All 3 methods with a value have it raise the resistance, by 7% to 8%.", "in_r²SCAN": {"guest's_neighbours_within_1.25_times_its_shortest_bonds_A": {"Al": [2.34, 2.36, 2.77]}, "widening_over_the_clean_boundary_A": 0.12, "grains'_slide_from_the_start_A": 0.16, "largest_change_in_a_distance_under_3.5_A_from_the_start_A": 0.14, "guest's_Bader_charge_e": -1.05}, "notes_on_the_results": {"doubts": ["In r²SCAN and PBEsol and LAK this cell or the clean one lacks the second, refined self-consistent run, so their difference is less sure."]}}, {"guests_per_nm2": 2.71, "guests'_spacing_along_their_rows_and_between_those_A": [4.9, 7.6], "doubts": ["Some of these results are doubtful; see the notes after them."], "results": {"r²SCAN": {"specific_resistance_fOhm_m2": 1.08, "conductance_per_fOhm_m2": 0.4695, "perfect_crystal's_ballistic_conductance_per_fOhm_m2": 0.951, "percent_of_channels_reflected": 50.6, "program's_estimate_of_the_k_sum's_error_in_the_conductance_percent": 0.7}, "PBEsol": {"specific_resistance_fOhm_m2": 1.02, "conductance_per_fOhm_m2": 0.493, "perfect_crystal's_ballistic_conductance_per_fOhm_m2": 0.987, "percent_of_channels_reflected": 50.1, "program's_estimate_of_the_k_sum's_error_in_the_conductance_percent": 0.7}, "LAK": {"specific_resistance_fOhm_m2": 1.12, "conductance_per_fOhm_m2": 0.4562, "perfect_crystal's_ballistic_conductance_per_fOhm_m2": 0.933, "percent_of_channels_reflected": 51.1, "program's_estimate_of_the_k_sum's_error_in_the_conductance_percent": 0.7}}, "clean_boundary's_specific_resistance_fOhm_m2": {"r²SCAN": 0.914, "PBEsol": 0.867, "LAK": 0.948}, "added_resistance_fOhm_m2": {"r²SCAN": 0.165, "PBEsol": 0.149, "LAK": 0.172}, "added_as_percent_of_the_clean": {"r²SCAN": 18, "PBEsol": 17, "LAK": 18}, "agreement": "All 3 methods with a value have it raise the resistance, by 17% to 18%.", "in_r²SCAN": {"guest's_neighbours_within_1.25_times_its_shortest_bonds_A": {"Al": [2.38, 2.42, 2.63, 2.84], "Cu": [2.98]}, "widening_over_the_clean_boundary_A": 0.21, "grains'_slide_from_the_start_A": 0.42, "largest_change_in_a_distance_under_3.5_A_from_the_start_A": 0.45, "guest's_Bader_charge_e": -1.07}, "notes_on_the_results": {"doubts": ["From its start at the searched site the grains slid by 0.4 Å, and neighbours' distances changed by up to 0.5 Å. So the boundary has changed its form, and the added resistance includes that.", "In r²SCAN and PBEsol and LAK this cell or the clean one lacks the second, refined self-consistent run, so their difference is less sure."]}}], "the_boundary": {"about": "In r²SCAN, for the clean boundary in the periodic bicrystal. A bond joins unlike atoms within 3.2 Å. An atom is disturbed if its neighbours lie, as a root mean square, over a tenth of the shortest bond from their places in either grain.", "lattice_constants_A": [6.001, 6.001, 4.8], "energy_J_m2": 0.283, "excess_volume_A3_per_A2": 0.0, "repeat's_area_A2": 36.9, "the_boundary's_plane_is": "no mirror or glide plane", "disturbed_atoms_per_nm2": 35.2, "net_bonds_missing_per_nm2": 2.7, "shortest_distances_A": {"bicrystal": {"Al–Al": 2.63, "Al–Cu": 2.45, "Cu–Cu": 2.38}, "bulk": {"Al–Al": 2.7, "Al–Cu": 2.56, "Cu–Cu": 2.4}}}, "structure_at_2.71_guests_per_nm2": {"guest's_place_among_the_atoms_between_counted_from_0": 22, "repeat_in_the_plane_A": [[7.6847, 0.0, 0.0], [0.8445, 4.8015, 0.0]], "lower_crystal": {"fills_the_heights_below_A": 4.826, "vectors_A": [[0.8445, 4.8015, 0.0], [-7.6847, 0.0, 0.0], [-3.8423, -1.8753, 2.3425]], "atoms_A": [["Cu", 8.449, 4.644, 6.583], ["Cu", 6.95, 6.107, 7.754], ["Al", 12.289, 5.244, 8.288], ["Al", 6.954, 3.632, 8.392], ["Al", 9.945, 3.1, 7.967], ["Al", 9.297, 5.776, 8.713]]}, "atoms_between_A": [["Cu", 2.273, 3.184, 5.405], ["Al", 5.256, 0.169, 5.621], ["Al", 7.614, 2.308, 5.952], ["Al", 2.271, 0.708, 6.057], ["Al", 4.614, 2.838, 6.378], ["Cu", 8.448, 4.639, 6.572], ["Cu", 6.097, 1.292, 7.747], ["Al", 2.276, 3.102, 7.959], ["Al", 3.755, 0.426, 8.296], ["Al", 6.94, 3.621, 8.37], ["Al", 0.78, 0.965, 8.688], ["Cu", 4.62, 2.751, 8.962], ["Cu", 3.113, 4.209, 10.094], ["Al", 6.133, 1.221, 10.305], ["Al", 0.775, 3.371, 10.563], ["Al", 3.141, 1.708, 10.79], ["Al", 5.397, 3.875, 11.188], ["Cu", 0.78, 0.939, 11.205], ["Cu", 7.021, 2.342, 12.512], ["Al", 7.734, 4.673, 12.853], ["Al", 4.682, 1.53, 13.0], ["Al", 1.647, 1.701, 13.498], ["Cl", 2.682, 3.884, 13.559], ["Cu", 5.647, 3.962, 13.847], ["Cu", 7.459, 2.789, 14.978], ["Al", 3.684, 0.861, 15.399], ["Al", 6.576, 0.438, 15.686], ["Al", 1.985, 3.665, 15.82], ["Al", 5.155, 3.001, 16.081], ["Cu", 1.314, 1.329, 16.139], ["Cu", 3.61, 4.594, 17.41], ["Al", 7.471, 2.818, 17.579], ["Al", 5.123, 0.659, 17.958], ["Al", 2.804, 2.256, 18.052], ["Al", 0.439, 0.169, 18.338], ["Cu", 5.14, 3.141, 18.588], ["Cu", 6.64, 1.679, 19.738], ["Al", 3.635, 4.674, 19.955], ["Al", 1.295, 2.535, 20.275], ["Al", 6.623, 4.153, 20.391], ["Al", 4.287, 2.004, 20.7], ["Cu", 0.445, 0.205, 20.898], ["Cu", 2.787, 3.541, 22.075], ["Al", 6.639, 1.749, 22.293], ["Al", 5.128, 4.409, 22.621], ["Al", 1.945, 1.213, 22.717], ["Al", 8.131, 3.881, 23.038], ["Cu", 4.289, 2.085, 23.256]], "upper_crystal": {"fills_the_heights_above_A": 23.834, "vectors_A": [[-0.8445, -4.8015, 0.0], [7.6847, 0.0, 0.0], [3.8423, 1.8753, 2.3425]], "atoms_A": [["Cu", 0.441, 0.202, 20.906], ["Cu", 1.94, -1.261, 22.078], ["Al", -3.398, -0.398, 22.611], ["Al", 1.937, 1.215, 22.715], ["Al", -1.055, 1.746, 22.29], ["Al", -0.407, -0.929, 23.036]]}}, "notes_on_the_results": {"doubts": ["Its disturbed atoms lie in separate layers, or spread over more than 9 Å, so it may include a fault beside the named boundary, and its values are those of the whole."]}, "run_times": ["r²SCAN relaxation between two leads, in our DFT code (84 atoms): 11 s on one H200.", "r²SCAN relaxation of a bicrystal and its third vector, in our DFT code, 2 runs (144 atoms): 108 to 311 s each on 32 vCPUs (AMD EPYC 9755, Intel Xeon).", "r²SCAN relaxation between two leads, in our DFT code, 2 runs (84 to 168 atoms): 67 to 243 s each on 32 vCPUs (AMD EPYC, AMD EPYC 9755).", "r²SCAN transmission in our DFT code (240 atoms): 237 s on one H100.", "PBEsol transmission in our DFT code, 2 runs (120 to 240 atoms): 103 to 255 s each on one H100.", "LAK transmission in our DFT code (240 atoms): 311 s on one H100.", "r²SCAN transmission in our DFT code, 2 runs (120 atoms): 1,023 to 2,576 s each on 32 vCPUs (AMD EPYC, Intel Xeon).", "LAK transmission in our DFT code, 2 runs (120 atoms): 1,526 to 2,363 s each on 32 vCPUs (AMD EPYC, AMD EPYC 9755).", "r²SCAN relaxation of a bicrystal and its third vector, in our DFT code, 2 runs (72 atoms): 87 to 97 s each on 16 vCPUs (AMD EPYC, Intel Xeon).", "PBEsol transmission in our DFT code (120 atoms): 1,091 s on 32 vCPUs (AMD EPYC 9755)."]}